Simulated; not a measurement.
{"material": "amorphous Ga₂O₃", "defect": "interstitial K", "method": "These results are calculated by density functional theory, in the hybrid HSE06 unless a key names another functional. The film is modelled by 6 periodic cells, with no surface, which were chosen from 8 for a low energy and a wide gap. First the learned potential PET-MAD-S 1.6 quenched them from the melt at about 50 K/ps, with springs to keep hot anions from pairing. r²SCAN then aged each by keeping whichever of over 100 local disturbances lowered it, and r²SCAN+rVV10 relaxed it to zero stress. Plain r²SCAN then relaxed its atoms once more. Each site is a random hollow of a cell. The film only relaxes about the defect, and isn't melted or annealed with it, so an impurity that was there during growth may be bonded otherwise. The search can move the defect by a bond or more, and to another place at each charge. Our plane-wave PAW DFT code relaxed each charge at fixed volume and spin, first in r²SCAN (500 eV) from distorted starts and from the neighbouring charges' structures, and then in HSE06 (450 eV) from the best of those, at the k-point (¼, ¼, ¼), with Γ too for the band edges. Spin–orbit coupling and zero-point motion are left out. Charged cells have Kumagai and Oba's correction, and vertical levels that of Gake et al., both in our own code, with the film's dielectric constants from perturbation theory in r²SCAN, at Γ in one to three of its cells.", "known_error": "In our tests, mostly on vacancies, H and main-group guests in oxides and nitrides, a site's thermodynamic level in HSE06 moved by 0.05 eV in VASP at the same structures (root mean square), by 0.2 in a cell four times as large, and by 0.2 with 60% more starts, which moved a mean of six sites by 0.1. Most hardly moved, and a few by 1 eV or more. Those starts moved HSE06's vertical levels by 0.4 eV, and formation energies in both HSE06 and r²SCAN by 0.2, apart from two sites in Si₃N₄. Where we compared them, HSE06's gaps of such cells lay from about 1.5 eV under measured ones (SiO₂ and AlN) to about 1 over (Nb₂O₅), so whether a level near an edge is in a real film's gap isn't settled.", "check_against_measurements": "In HSE06, eleven vertical levels in amorphous oxides were 0.9 eV from measured absorption, photoemission and detrapping energies (root mean square), which misses our bar of 0.6, though an absorption also has the attraction that these leave out. The error in a change was 1.2 eV, against 2.1 for predicting none. HSE06's thermodynamic levels in two silicate glasses failed against redox potentials in melts: under 80% of pairs were in order, and changes were worse than predicting none. A melt compensates each charge and these cells don't, and the errors follow the defect's charge, by about 1 eV for each unit.", "definitions": "A level is the Fermi level at which two relaxed charges are equal in energy, whatever barrier lies between them. A vertical level keeps the atoms of its first charge, and has no attraction between electron and hole. Each method's edges are its own highest filled and lowest empty levels of the same cell with nothing added. They can be tail states, and they and the film's own traps can lie on the miscoordinated atoms that a fast quench leaves. U is the level at which a charge gains an electron less that at which it loses one. It is given only at sites where every carrier is on or beside the defect, and the spin on the K changes in both steps with no bond between anions made or broken, so its mean needn't be the difference of the mean levels. A carrier counts as spread if under about half of it lies in a sphere of 15 atoms' volume. So small a cell can't hold a shallow, hydrogen-like state. A state with no unpaired electron is spin-restricted. Each method has its own state of each charge, which is the lowest that it found, except that one with a spread carrier has to be 0.7 eV lower to count, and one with a carrier trapped elsewhere 0.5 eV. Charges that weren't tried can be lower, as the film itself can trap further carriers. A bond is any contact within 0.45 Å of the covalent radii's sum that no third atom bridges at over 80°. Formation energies have the Fermi level at the method's own valence edge, and exchange atoms with bcc K. They leave out what the glass itself gained, where undoing the defect shows a gain. If the K held all the change, its formal valence would be the charge. An atom's spin or share is that in its Voronoi cell.", "charges_tried": ["+1", "0"], "site": "5 of 6", "place_angstrom": [5.75, 7.39, 5.0], "the_host_cells_atoms_by_number_of_bonds_in_r2scan": {"Ga": {"4": 17, "5": 22, "6": 3}, "O": {"2": 1, "3": 54, "4": 8}}, "structure_before_relaxing_made_from_the_r2scan_host": {"lattice_angstrom": [[10.882, 0.037, -0.084], [0.038, 10.499, -0.013], [-0.081, -0.012, 10.532]], "positions_angstrom": {"Ga1": [6.39, 2.27, 8.42], "Ga2": [7.03, 3.82, 4.78], "Ga3": [2.25, 4.35, 4.91], "Ga4": [0.13, 8.71, 8.74], "Ga5": [3.5, 2.39, 10.21], "Ga6": [4.71, 9.32, 2.86], "Ga7": [4.74, 5.57, 3.38], "Ga8": [6.81, 8.85, 5.44], "Ga9": [7.49, 9.39, 2.06], "Ga10": [9.65, 9.71, 4.56], "Ga11": [5.75, 0.45, 0.28], "Ga12": [3.3, 2.16, 6.96], "Ga13": [8.71, 1.4, 6.09], "Ga14": [9.72, 4.22, 1.78], "Ga15": [6.18, 3.78, 1.15], "Ga16": [8.01, 6.52, 3.33], "Ga17": [10.08, 4.19, 5.67], "Ga18": [5.25, 7.58, 8.38], "Ga19": [0.63, 6.13, 3.08], "Ga20": [3.73, 9.44, 6.24], "Ga21": [4.33, 2.37, 3.46], "Ga22": [3.18, 7.29, 1.44], "Ga23": [5.77, 1.2, 5.47], "Ga24": [9.52, 2.74, 8.77], "Ga25": [3.07, 5.84, 9.56], "Ga26": [6.02, 7.25, 0.77], "Ga27": [4.87, 4.76, 6.8], "Ga28": [2.9, 10.19, 8.76], "Ga29": [0.58, 1.2, -0.06], "Ga30": [8.49, 0.08, 9.2], "Ga31": [8.65, 1.69, 1.49], "Ga32": [2.4, 0.4, 1.94], "Ga33": [0.32, 1.85, 3.88], "Ga34": [8.45, 7.88, 9.49], "Ga35": [7.88, 5.08, 9.71], "Ga36": [0.38, 5.89, -0.16], "Ga37": [10.35, 8.97, 1.28], "Ga38": [7.83, 6.4, 6.58], "Ga39": [0.29, 7.05, 6.09], "Ga40": [1.63, 9.01, 3.83], "Ga41": [1.24, 3.59, 8.26], "Ga42": [2.48, 4.13, 1.76], "O43": [3.3, 8.77, 4.62], "O44": [4.2, 0.75, 2.54], "O45": [6.68, 0.57, 9.2], "O46": [1.09, 10.23, 9.18], "O47": [3.31, 4.25, 0.1], "O48": [1.93, 6.86, 0.17], "O49": [5.47, 10.03, 6.07], "O50": [6.59, 7.87, 9.62], "O51": [7.78, 3.4, 8.97], "O52": [6.71, 4.86, 6.34], "O53": [6.95, 1.89, 6.66], "O54": [4.81, 3.92, 2.36], "O55": [4.06, 1.87, 5.28], "O56": [8.02, 7.46, 4.92], "O57": [10.19, 2.4, 2.28], "O58": [9.59, 5.05, 0.06], "O59": [0.23, 2.86, 9.76], "O60": [0.67, 10.34, 1.18], "O61": [6.36, 7.61, 6.83], "O62": [7.96, 3.42, 1.56], "O63": [9.43, 1.32, -0.16], "O64": [10.18, 0.94, 4.99], "O65": [4.86, 3.08, 7.71], "O66": [0.5, 3.53, 4.64], "O67": [2.97, 9.03, 2.12], "O68": [3.84, 8.72, 7.99], "O69": [7.64, 7.46, 1.82], "O70": [0.21, 8.63, 5.06], "O71": [11.5, 7.93, 2.47], "O72": [10.33, 7.66, 10.18], "O73": [4.34, 5.92, 8.11], "O74": [3.88, 0.43, 10.1], "O75": [8.68, 3.15, 5.12], "O76": [9.2, 9.07, 8.25], "O77": [1.01, 7.71, 7.57], "O78": [4.12, 4.98, 5.07], "O79": [0.69, 4.83, 1.65], "O80": [2.37, 3.75, 6.66], "O81": [9.24, 1.18, 7.84], "O82": [6.21, 2.33, 4.04], "O83": [9.22, -0.9, 2.78], "O84": [6.7, 5.23, 3.6], "O85": [2.81, 5.82, 2.65], "O86": [6.5, 5.37, 0.25], "O87": [10.45, 3.56, 7.34], "O88": [1.27, 6.02, 4.84], "O89": [5.7, 9.27, 1.15], "O90": [4.94, 7.18, 2.47], "O91": [2.6, 3.2, 3.38], "O92": [2.5, 2.25, 8.68], "O93": [1.51, 0.41, 3.61], "O94": [8.66, 9.34, 0.27], "O95": [6.35, 9.35, 3.68], "O96": [9.68, 5.94, 6.08], "O97": [2.8, 0.35, 7.02], "O98": [7.14, 0.73, 1.64], "O99": [4.34, 7.11, -0.1], "O100": [8.36, 6.29, 8.43], "O101": [9.62, 5.59, 3.08], "O102": [5.41, 2.44, 10.53], "O103": [2.17, 1.97, 0.94], "O104": [1.34, 5.28, 8.9], "O105": [8.18, 10.11, 5.59], "K106": [5.75, 7.39, 5.0]}}, "gap_in_hse06_ev": 3.75, "gap_in_r2scan_ev": 2.52, "levels": [{"charges": "+1/0", "above_valence_edge_in_hse06_ev": null, "below_conduction_edge_in_hse06_ev": null, "notes_on_hse06": ["Here there is no value, as a carrier is spread over the cell at charge 0."]}], "states_in_hse06": [{"charge": "+1", "unpaired_electrons": 0, "lowest_of_the_charges_tried_at_fermi_levels": "throughout the gap", "formation_energy_in_r2scan_ev": -3.37, "correction_included_in_hse06_ev": 0.39, "bonds_of_the_added_K": "O at 2.44, O at 2.48, O at 2.53, O at 2.56, O at 2.62, O at 2.66, O at 2.98, O at 3.07 Å", "other_minima": [{"uncorrected_energy_over_this_in_hse06_ev": 0.14, "unpaired_electrons": 0}], "unpaired_electrons_tried_in_either_method": [0], "starts": {"HSE06": 2, "r²SCAN": 6}, "largest_force_ev_per_angstrom": 0.027, "relaxed_positions_of_atoms_that_moved_over_0.15_angstrom": {"Ga6": [4.79, 9.44, 2.72], "Ga20": [3.68, 9.59, 6.21], "Ga25": [3.15, 5.79, 9.69], "Ga39": [-0.06, 7.03, 5.97], "O43": [3.03, 8.64, 4.85], "O70": [0.03, 8.58, 5.01], "O77": [0.68, 7.6, 7.5], "O88": [1.1, 5.94, 4.86], "O96": [9.49, 5.82, 5.99], "K106": [2.77, 6.76, 6.58]}}, {"charge": "0", "unpaired_electrons": 1, "carriers": "some spread over the cell", "bonds_of_the_added_K": "O at 2.44, O at 2.49, O at 2.53, O at 2.57, O at 2.62, O at 2.65, O at 3.00, O at 3.09 Å", "atoms_with_most_spin": [{"atom": "Ga27", "spin": 0.02, "from_the_added_atom_angstrom": 3.0, "bonds": "O at 1.85, O at 1.86, O at 1.87, O at 1.93 Å"}], "unpaired_electrons_tried_in_either_method": [1], "starts": {"HSE06": 2, "r²SCAN": 15}, "largest_force_ev_per_angstrom": 0.025, "relaxed_positions_of_atoms_that_moved_over_0.15_angstrom": {"Ga6": [4.78, 9.42, 2.73], "Ga20": [3.69, 9.59, 6.21], "Ga25": [3.14, 5.79, 9.68], "Ga39": [-0.06, 7.03, 5.97], "O43": [3.06, 8.65, 4.84], "O70": [0.05, 8.6, 5.01], "O77": [0.69, 7.6, 7.5], "O88": [1.11, 5.95, 4.86], "O96": [9.5, 5.82, 5.99], "K106": [2.78, 6.77, 6.56]}}]}